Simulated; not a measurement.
{"formula": "TiV(PO4)3", "space_group": "R3c", "property": "spin–orbit splittings at the band edges", "method": {"name": "r²SCAN with spin–orbit coupling", "program": "dft", "known_error": "In our tests on 11 semiconductors with no atom heavier than tellurium, r²SCAN's split-off energies were typically 5% under the measured ones (in Carrier and Wei, arXiv:cond-mat/0403409), while its gaps are usually too narrow, and its spin splittings have had only one test against measurement (Sakano et al., arXiv:1205.3005)."}, "notes": ["The bands, and so the gap, were made self-consistent with spin–orbit coupling, with no atom moved.", "Coordinates of k are in the reciprocal axes of the conventional cell.", "The remaining notes are on the crystal's structure and ground state.", "The gap in r²SCAN is typically 20 to 30% too narrow, by our tests."], "structure": {"cell": {"a": 8.473, "c": 21.513}, "sites": [["Ti", "6a", 0, 0, 0.0005], ["V", "6a", 0, 0, 0.2225], ["P", "18b", 0.0567, 0.3834, 0.2784], ["O", "18b", 0.0215, 0.1936, 0.5539], ["O", "18b", 0.0417, 0.1936, 0.2698], ["O", "18b", 0.1538, 0.4681, 0.6194], ["O", "18b", 0.1751, 0.4681, 0.3362]], "relaxed_in": "r²SCAN", "starting_structure": "a calculated one from the Materials Project"}, "values": {"r²SCAN_gap_without_the_coupling_eV": 1.64, "r²SCAN_gap_with_the_coupling_eV": 1.64, "valence_top_at": "Γ", "conduction_bottom_at": "zone-boundary point k = (0, 0.5, 1)", "valence_spin_splitting_meV": 0, "valence_spin_splitting_coefficient_α_eV_Å": "under 0.05", "conduction_spin_splitting_meV": 0, "conduction_spin_splitting_coefficient_α_eV_Å": "under 0.05"}, "ground_state": {"method": "r²SCAN", "program": "dft", "energy_above_hull_meV_per_atom": 34, "magnetic_order": "none"}, "notes_on_the_results": {"notes": ["Without the coupling, the valence edge at Γ has three levels within 35 meV. With it, the second pair of levels there lies 30 meV lower than the first, and the third 45 meV lower. The closest fit to one threefold level has a split-off energy of 19 meV. That doesn't count as a value, since unrelated levels can fit so small an energy by chance.", "Without the coupling, the conduction edge isn't a threefold level that lies clear of the other bands, so it gets no split-off energy.", "Spins at the valence edge: the band's two branches lie within 1 meV of each other. Near Γ they have no splitting that is linear in k, or one with a coefficient under 0.05 eV Å. The fit gives about 0.018, which is too small to be resolved here.", "Spins at the conduction edge: the band's two branches lie within 1 meV of each other. Near the zone-boundary point k = (0, 0.5, 1) they have no splitting that is linear in k, or one with a coefficient under 0.05 eV Å. The fit gives about 0.020, which is too small to be resolved here."]}, "run_times": {"this_property": ["r²SCAN+SOC single point with band energies (34 atoms, 3×3×3 k-mesh, with a search for the band edges over many further k-points): 75 s on 16 vCPUs (AMD EPYC)."]}}